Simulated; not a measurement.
{"formula": "Cr3C2", "space_group": "Cmcm", "property": "magnetic moments under pressure", "method": {"name": "r²SCAN, from cells of slightly less and more volume with the shape and atoms relaxed, at 0 K", "program": "dft", "known_error": "In our tests of r²SCAN on three strongly magnetic metals, the net moment's fall with pressure was within 12% of the measured one in two of them, but three times too small in YFe₂, and in 29 crystals whose d ln m/d ln V was 1 or more, another meta-GGA found no magnetic order in half, and typically differed by a factor of two in the rest."}, "notes": ["r²SCAN can give V, Cr or Mn moments that are too large, or that the real metal lacks, and may then make it far too soft. In one test, on ten metals in which a third or more of the atoms were of those elements and had at least 1 μB, three bulk moduli were 24 to 43% below the measured ones, and the rest within 18%.", "The remaining notes are on the crystal's structure and ground state.", "A real form can lie above another if it is made at high pressure or temperature. DFT can also misrank two forms, as r²SCAN puts rutile above anatase, and hcp Co above bcc.", "r²SCAN puts the magnetic metals Cr, Fe and Co too low in energy beside many of their compounds, so one that has been made can seem unstable, most of all where that element is among its competing phases.", "r²SCAN can give a metal moments that are too large, or that the real one lacks, and can choose the wrong order."], "structure": {"cell": {"a": 2.823, "b": 9.227, "c": 7.023}, "sites": [["Cr", "4c", 0, 0.102, 0.25], ["Cr", "8f", 0, 0.36, 0.0694], ["C", "4a", 0, 0, 0], ["C", "4c", 0, 0.7458, 0.25]], "relaxed_in": "r²SCAN", "starting_structure": "a calculated one from the Materials Project"}, "values": {"log_moment_slope_with_log_volume": 3.09, "hydrostatic_bulk_modulus_GPa": 233}, "measured": ["Measured on Cr3C2 (Pnma): bulk modulus 319 GPa (polycrystal, ultrasonic interferometry).", "Measured on Cr3C2 (Pnma): bulk modulus 292 GPa (powder, synchrotron XRD in a diamond anvil cell to 44.5 GPa)."], "ground_state": {"method": "r²SCAN", "program": "dft", "energy_above_hull_meV_per_atom": 26, "magnetic_order": "antiferromagnetic"}, "notes_on_the_results": {"notes": ["With 2% less and more volume (steps of 0.02 in ln V), and the shape and atoms relaxed, in the same magnetic order, the pressure changes by +4.88 and −4.46 GPa, which is a bulk modulus of 233 GPa. Each 1% of volume changes a by 0.29%, b by 0.30% and c by 0.41%.", "The integral of the spin density's size, which is 0.87 μB per atom, changes by −6.39% when squeezed and by +5.97% when stretched, so d ln m/d ln V is 3.09.", "The remaining notes are on the crystal's structure and ground state.", "The crystal lies 26 meV per atom above another structure of this formula, a measured one (COD 9009906) in space group Pnma."]}, "run_times": {"this_property": ["r²SCAN relaxation in a fixed cell, 6 runs (20 atoms, 480 k-points, spin-polarised): from 41 s (2 steps) to 94 s (3 steps) on 16 vCPUs, summing to 7.6 min."]}}